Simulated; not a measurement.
{"formula": "Pt5Zn2Sn", "space_group": "Pbam", "property": "relaxed structure and formation energy", "method": {"name": "r²SCAN", "program": "our DFT code", "known_error": "On alloys and other crystals with few anions or none in our tests, it missed measured formation enthalpies by 0.05 eV per atom and volumes by 1.5% on average. Its competing phases and elements may have used any of our builds. Put on one zero, their energies agreed within 0.13 meV per atom in nine of ten, but about one magnetic run in fifty ended in another state."}, "notes": ["A learned potential took the relaxation's first steps, and DFT finished it. No distortion of lower symmetry was looked for, except any that an order of spins or orbitals brings, so the crystal may be unstable against one.", "The values with spin–orbit coupling rest on a further run, with no atom moved. All the others leave it out. In our tests on six compounds, our DFT code and VASP differed by 0.01 eV per atom on average in the coupling's effect on the formation energy.", "The hull is built from a list of measured and predicted phases of these elements, in the same method. Most of those were relaxed by a learned potential and then loosely by DFT, which in a few left the potential's cell as it was.", "In our tests the cohesive energies of 22 transition metals missed by 0.4 eV per atom on average, and a compound carries its elements' errors in proportion.", "The states at the Fermi level are averaged over about 0.1 eV.", "A label such as Pt1 counts that element's sites, in the structure's order.", "The formation energy is relative to fcc Pt, hcp Zn and grey Sn.", "Our list of phases has no other structure of this formula, so none was compared.", "r²SCAN puts grey tin, the reference for Sn, about 0.1 eV per atom too far below white tin, the metal (against the real difference in Mehl et al., arXiv:2010.07168). So a metal's formation energy can be about 0.1 eV too high for each Sn atom, as our fit to measured intermetallics also finds, with a wide scatter. That changes its energy above the hull only where elemental Sn is a competing phase."], "structure": {"cell": {"a": 5.594, "b": 10.974, "c": 4.022}, "sites": [["Pt", "2a", 0, 0, 0], ["Pt", "4g", 0.0477, 0.2574, 0], ["Pt", "4h", 0.2239, 0.6163, 0.5], ["Zn", "4h", 0.1898, 0.8581, 0.5], ["Sn", "2c", 0, 0.5, 0]], "relaxed_in": "r²SCAN", "before_relaxation": {"source": "a calculated one from the Alexandria database", "space_group": "Pbam", "cell": {"a": 5.632, "b": 11.064, "c": 4.072}, "sites": [["Pt", "2a", 0, 0, 0], ["Pt", "4g", 0.0487, 0.2566, 0], ["Pt", "4h", 0.222, 0.6163, 0.5], ["Zn", "4h", 0.19, 0.8587, 0.5], ["Sn", "2c", 0, 0.5, 0]]}}, "values": {"formation_energy_eV_per_atom": -0.495, "energy_above_hull_meV_per_atom": 18, "cohesive_energy_eV_per_atom": 4.82, "band_gap_eV": 0.0, "states_at_fermi_level_per_eV_per_atom": 0.18, "unenhanced_sommerfeld_coefficient_mJ_per_K2_per_mol_of_atoms": 0.42, "density_g_per_cm3": 16.48, "volume_Å3_per_atom": 15.43, "magnetic_order": "none", "formation_energy_with_spin_orbit_eV_per_atom": -0.456, "band_gap_with_spin_orbit_eV": 0.0, "states_at_fermi_level_with_spin_orbit_per_eV_per_atom": 0.18, "dimensions_of_bonding": 3, "is_polar": false, "nearest_neighbours_Å": {"Pt–Zn": 2.62, "Pt–Sn": 2.68}, "neighbours": {"Pt1": "4 Zn at 2.76 Å, 2 Sn at 2.80 Å and 6 Pt at 2.84 Å [cuboctahedron]", "Pt2": "1 Sn at 2.68 Å, 4 Zn at 2.72 Å and 7 Pt (2 at 2.80, 3 at 2.84 and 2 at 2.88 Å) [cuboctahedron]", "Pt3": "4 Zn at 2.62 to 3.00 Å, 2 Sn at 2.69 Å and 6 Pt (4 at 2.84 and 2 at 2.88 Å) [cuboctahedron]", "Zn": "10 Pt at 2.62 to 3.00 Å and 2 Sn at 3.08 Å [cuboctahedron]", "Sn": "8 Pt (2 at 2.68, 4 at 2.69 and 2 at 2.80 Å) and 4 Zn at 3.08 Å [cuboctahedron]"}, "shortest_distances_of_other_pairs_Å": {"Zn–Zn": 3.67}, "lowest_mixture_of_other_formulas": [{"formula": "Pt3Sn", "space_group": "Pm-3m", "share_of_atoms": 0.5, "formation_energy_eV_per_atom": -0.393, "structure_is_from": "the Materials Project"}, {"formula": "PtZn", "space_group": "P4/mmm", "share_of_atoms": 0.5, "formation_energy_eV_per_atom": -0.632, "structure_is_from": "the Materials Project"}], "energy_above_that_mixture_meV_per_atom": 18}, "notes_on_the_results": {"notes": ["The relaxed crystal is itself among the listed phases, one from Alexandria.", "No lower state came from starting with parallel spins.", "Its electrons could fill whole bands, but these overlap the next by at least 0.74 eV."]}, "run_times": {"relaxation_and_ground_state": ["The learned potential PET-MAD, first guess at the structure, which DFT may not use (16 atoms): 15 s on 4 vCPUs (Intel Xeon).", "Our DFT code, r²SCAN single point, 2 runs (16 atoms): 15 s (140 k-points, light settings) and 18 s (40 k-points, spin-polarised) on 4 vCPUs (AMD EPYC).", "Our DFT code, r²SCAN single point, 3 runs (16 atoms): from 12 s (140 k-points, spin-polarised, light settings) to 15 s (378 k-points) on 16 vCPUs (AMD EPYC), summing to 40 s.", "Our DFT code, r²SCAN relaxation (16 atoms, 180 k-points, 4 steps): 15 s on 16 vCPUs (AMD EPYC).", "Our DFT code, r²SCAN single point with band energies (16 atoms, 180 k-points, bands at 179 k-points): 20 s on 16 vCPUs (AMD EPYC).", "Our DFT code, r²SCAN single point with density of states (16 atoms, 108 k-points, 864-point k-mesh for the density of states): 20 s on 16 vCPUs (AMD EPYC).", "Our DFT code, r²SCAN+SOC single point with density of states (16 atoms, 108 k-points, 864-point k-mesh for the density of states): 66 s on 16 vCPUs (Intel Xeon).", "Together these used 46 vCPU-minutes."]}}